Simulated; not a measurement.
{"formula": "Ag7PbP3S12", "space_group": "P2_1/c", "property": "relaxed structure and ground state", "method": {"name": "rVV10", "program": "VASP 6.6.1", "in_general": "The crystal is relaxed with density functional theory in VASP, a plane-wave PAW code, using rVV10, a nonlocal van der Waals functional, with spin. DFT starts from a learned potential's guess (PET-MAD or PET-OMat) where that lies near the starting structure, and from the starting structure too where the guess goes far. A few collinear magnetic orders are tried wherever a moment survives, and the relaxation keeps the starting symmetry unless such an order lowers it. All this is at 0 K, for perfectly ordered crystals, without zero-point energy, spin–orbit coupling or a Hubbard U. VASP gives the energies, forces and stresses, and our own optimiser moves the atoms and the cell, with the stress corrected for the finite cutoff.", "caveats": ["Spin–orbit coupling, which is left out, may narrow this gap. In our tests on 186 insulators with lead, pooled over methods from PBE and r²SCAN to hybrids and G₀W₀, it took 0.3 eV off the gap in the median, and up to 1.4."]}, "values": {"volume_Å3_per_atom": 22.24, "density_g_per_cm3": 4.67, "formation_energy_eV_per_atom": -0.233, "band_gap_eV": 1.53, "least_direct_gap_eV": 1.53, "magnetic_order": "none"}, "structure": {"cell": {"a": 10.979, "b": 9.925, "c": 21.492, "beta": 119.1}, "sites": [["Ag", "4e", 0.0177, 0.1098, 0.4255], ["Ag", "4e", 0.0384, 0.6064, 0.5632], ["Ag", "4e", 0.324, 0.1159, 0.2436], ["Ag", "4e", 0.3342, 0.6935, 0.0822], ["Ag", "4e", 0.3569, 0.649, 0.9154], ["Ag", "4e", 0.3755, 0.5178, 0.5315], ["Ag", "4e", 0.3871, 0.0991, 0.7584], ["Pb", "4e", 0.0644, 0.5281, 0.2822], ["P", "4e", 0.0254, 0.748, 0.415], ["P", "4e", 0.3135, 0.7429, 0.7305], ["P", "4e", 0.3327, 0.2483, 0.4067], ["S", "4e", 0.0863, 0.2433, 0.6955], ["S", "4e", 0.1137, 0.2524, 0.0464], ["S", "4e", 0.1178, 0.2369, 0.351], ["S", "4e", 0.1358, 0.5627, 0.4335], ["S", "4e", 0.1749, 0.6001, 0.957], ["S", "4e", 0.1949, 0.7105, 0.7808], ["S", "4e", 0.2446, 0.5831, 0.1666], ["S", "4e", 0.2861, 0.584, 0.6595], ["S", "4e", 0.3803, 0.0647, 0.8741], ["S", "4e", 0.4016, 0.2489, 0.015], ["S", "4e", 0.4242, 0.0914, 0.3789], ["S", "4e", 0.4797, 0.2471, 0.1934]], "relaxed_in": "rVV10", "starting_structure": "a measured one from the Crystallography Open Database", "before_relaxation": {"space_group": "P2_1/c", "cell": {"a": 10.74, "b": 9.899, "c": 21.078, "beta": 118.68}, "sites": [["Ag", "4e", 0.0198, 0.1054, 0.4298], ["Ag", "4e", 0.0321, 0.6089, 0.5712], ["Ag", "4e", 0.3215, 0.1099, 0.2414], ["Ag", "4e", 0.3365, 0.6953, 0.0858], ["Ag", "4e", 0.3581, 0.6426, 0.9187], ["Ag", "4e", 0.3824, 0.5097, 0.5307], ["Ag", "4e", 0.3886, 0.1053, 0.7566], ["Pb", "4e", 0.0662, 0.5434, 0.2809], ["P", "4e", 0.0272, 0.7434, 0.417], ["P", "4e", 0.3133, 0.7493, 0.732], ["P", "4e", 0.3305, 0.2486, 0.4052], ["S", "4e", 0.0863, 0.2434, 0.6935], ["S", "4e", 0.1126, 0.2418, 0.0444], ["S", "4e", 0.115, 0.2376, 0.3516], ["S", "4e", 0.1424, 0.567, 0.4332], ["S", "4e", 0.173, 0.6031, 0.9599], ["S", "4e", 0.1973, 0.7095, 0.7837], ["S", "4e", 0.2389, 0.5788, 0.1696], ["S", "4e", 0.286, 0.5947, 0.66], ["S", "4e", 0.3788, 0.0693, 0.8726], ["S", "4e", 0.4021, 0.2494, 0.0137], ["S", "4e", 0.4211, 0.092, 0.3771], ["S", "4e", 0.4795, 0.2376, 0.1927]]}}, "measured": ["The calculation began from the structure of COD 4344998 (Fan et al., Inorganic Chemistry, 2017, doi:10.1021/acs.inorgchem.6b02667)."], "notes_on_the_results": {"notes": ["Relaxed Ag₇PbP₃S₁₂: space group P2_1/c, 92 atoms in the primitive cell, 22.24 Å³ per atom, 4.67 g/cm³", "Neighbours: Ag1 and Ag3 have 4 S at 2.57 to 2.75 Å and 1 Ag at 2.89 to 2.92 Å [AgS₄, with angles of 90 to 124°]. Ag2 has 3 S (1 at 2.50 and 2 at 2.57 Å) and 2 Ag at 2.92 and 3.21 Å [AgS₃, flat, with angles of 103, 116 and 140°]. Ag4 has 4 S (2 at 2.57, 1 at 2.68 and 1 at 2.96 Å) and 1 Ag at 3.18 Å [AgS₄, with angles of 73, 106, 123 and 130°]. Ag5 has 4 S at 2.54 to 2.72 Å [AgS₄, with angles of 91 to 129°]. Ag6 has 3 S (1 at 2.48, 1 at 2.50 and 1 at 2.70 Å) and 1 Ag at 3.18 Å [AgS₃, flat, with angles of 99, 102 and 159°]. Ag7 has 5 S (3 at 2.55 to 2.59 and 2 at 3.14 to 3.23 Å) and 1 Ag at 2.89 Å [1 more S at 3.68 Å]. Pb has 8 S at 2.97 to 3.43 Å [1 more S at 3.90 Å]. P1, P2 and P3 have 4 S at 2.06 to 2.14 Å. S1 has 1 P at 2.08 Å, 2 Ag at 2.68 and 3.23 Å and 2 Pb at 2.98 and 3.35 Å. S2, S10 and S12 have 1 P at 2.06 to 2.07 Å and 2 Ag at 2.54 to 2.75 Å. S3 has 1 P at 2.07 Å, 1 Ag at 2.66 Å (P–S–Ag 112°) and 2 Pb at 3.17 and 3.30 Å. S4 and S9 have 1 P at 2.13 to 2.14 Å, 2 Ag at 2.48 to 2.57 Å and 1 Pb at 2.97 to 3.18 Å. S5, S7 and S11 have 1 P at 2.08 to 2.11 Å and 3 Ag at 2.57 to 2.72 Å. S6 has 1 P at 2.08 Å, 1 Ag at 2.63 Å (P–S–Ag 110°) and 2 Pb at 2.97 and 3.43 Å. S8 has 1 P at 2.11 Å and 4 Ag (2 at 2.50 to 2.58 and 2 at 2.96 to 3.14 Å). The shortest Ag–P distance is 3.36 Å and Pb–P 3.78 Å.", "DFT ends in this structure both from the starting structure and from a learned potential's guess.", "Formation energy: −0.233 eV per atom, from fcc Ag (space group Fm-3m), fcc Pb (space group Fm-3m), black P (space group Cmce; measured enthalpies usually start from red P or else from white P, which lies higher) and orthorhombic S₈ (space group Fddd).", "Magnetism: no moments survive from a start with parallel spins.", "Band gap (rVV10): 1.53 eV, direct, at the zone-boundary point k = (0.5, 0, 0). The valence bands are as high at Γ, to within 0.01 eV. Spin–orbit coupling, which is left out, may narrow this gap. In our tests on 186 insulators with lead, pooled over methods from PBE and r²SCAN to hybrids and G₀W₀, it took 0.3 eV off the gap in the median, and up to 1.4. Here k is in the reciprocal axes of the conventional cell."]}, "run_times": {"this_calculation": ["The learned potential PET-MAD, first guess at the structure, which DFT may not use (92 atoms): 18 s on 4 vCPUs (Intel Xeon).", "VASP, rVV10 single point, 2 runs (92 atoms, 4 k-points, spin-polarised, light settings): 38 to 48 min each on 32 vCPUs (Intel Xeon).", "The learned potential PET-OMat, finite-difference Hessian to precondition DFT's relaxation, 4 runs (92 atoms): 29 to 40 s each on 4 vCPUs, summing to 2.3 min.", "VASP, rVV10 relaxation, 4 runs (92 atoms): from 71 min (4 k-points, 4 steps) to 3.4 h (4 k-points, 7 steps) on 32 vCPUs, summing to 9.6 h.", "VASP, rVV10 single point with band energies (92 atoms, 9 k-points, bands at 62 k-points): 4.6 h on 32 vCPUs (AMD EPYC).", "Together these used 502 vCPU-hours."]}}